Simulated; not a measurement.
{"formula": "Ag5Au6Ga", "space_group": "Immm", "property": "relaxed structure and formation energy", "method": {"name": "r²SCAN", "program": "dft", "known_error": "On alloys and other crystals with few anions or none in our tests, it missed measured formation enthalpies by 0.05 eV per atom and volumes by 1.5% on average. Its competing phases and elements may have used any of our builds. Put on one zero, their energies agreed within 0.13 meV per atom in nine of ten, but about one magnetic run in fifty ended in another state."}, "notes": ["A learned potential took the relaxation's first steps, and DFT finished it. No distortion of lower symmetry was looked for, except any that an order of spins or orbitals brings, so the crystal may be unstable against one.", "The values with spin–orbit coupling rest on a further run, with no atom moved. All the others leave it out.", "The hull is built from a list of measured and predicted phases of these elements, in the same method. Most of those were relaxed by a learned potential and then loosely by DFT, which in a few left the potential's cell as it was.", "In our tests the cohesive energies of 22 transition metals missed by 0.4 eV per atom on average, and a compound carries its elements' errors in proportion.", "The states at the Fermi level are averaged over about 0.1 eV.", "A label such as Ag1 counts that element's sites, in the structure's order.", "The formation energy is relative to fcc Ag, fcc Au and α-Ga.", "Our list of phases has no other structure of this formula, so none was compared."], "structure": {"cell": {"a": 4.21, "b": 7.866, "c": 12.511}, "sites": [["Ag", "2a", 0, 0, 0], ["Ag", "4i", 0, 0, 0.3196], ["Ag", "4j", 0.5, 0, 0.1588], ["Au", "4h", 0, 0.2285, 0.5], ["Au", "8l", 0, 0.2596, 0.1624], ["Ga", "2d", 0.5, 0, 0.5]], "relaxed_in": "r²SCAN", "before_relaxation": {"source": "a calculated one from the Alexandria database", "space_group": "Immm", "cell": {"a": 4.178, "b": 8.351, "c": 12.25}, "sites": [["Ag", "2a", 0, 0, 0], ["Ag", "4i", 0, 0, 0.3299], ["Ag", "4j", 0.5, 0, 0.1627], ["Au", "4h", 0, 0.2422, 0.5], ["Au", "8l", 0, 0.255, 0.1652], ["Ga", "2d", 0.5, 0, 0.5]]}}, "values": {"formation_energy_eV_per_atom": -0.078, "energy_above_hull_meV_per_atom": 24, "cohesive_energy_eV_per_atom": 3.22, "band_gap_eV": 0.0, "states_at_fermi_level_per_eV_per_atom": 0.28, "unenhanced_sommerfeld_coefficient_mJ_per_K2_per_mol_of_atoms": 0.66, "density_g_per_cm3": 14.36, "volume_Å3_per_atom": 17.26, "magnetic_order": "none", "formation_energy_with_spin_orbit_eV_per_atom": -0.076, "band_gap_with_spin_orbit_eV": 0.0, "states_at_fermi_level_with_spin_orbit_per_eV_per_atom": 0.28, "dimensions_of_bonding": 3, "is_polar": false, "nearest_neighbours_Å": {"Au–Ga": 2.77, "Ag–Au": 2.84, "Ag–Ag": 2.89}, "neighbours": {"Ag1": "8 Au (4 at 2.88 and 4 at 3.00 Å) and 4 Ag at 2.89 Å [cuboctahedron]", "Ag2": "8 Au (6 at 2.84 and 2 at 2.88 Å), 2 Ag at 2.91 Å and 2 Ga at 3.09 Å [cuboctahedron]", "Ag3": "4 Ag (2 at 2.89 and 2 at 2.91 Å) and 8 Au (2 at 2.92 and 6 at 2.93 Å) [cuboctahedron]", "Au1": "2 Ga at 2.77 Å, 6 Ag (2 at 2.88, 2 at 2.92 and 2 at 3.00 Å) and 4 Au at 2.93 Å [cuboctahedron]", "Au2": "1 Ga at 2.78 Å, 7 Ag (3 at 2.84, 1 at 2.88 and 3 at 2.93 Å) and 4 Au (2 at 2.93 and 2 at 3.04 Å) [cuboctahedron]", "Ga": "8 Au (4 at 2.77 and 4 at 2.78 Å) and 4 Ag at 3.09 Å [cuboctahedron]"}, "lowest_mixture_of_other_formulas": [{"formula": "AgAu", "space_group": "P4/mmm", "share_of_atoms": 0.833, "formation_energy_eV_per_atom": -0.079, "structure_is_by_analogy": true}, {"formula": "AuGa", "space_group": "Pnma", "share_of_atoms": 0.167, "formation_energy_eV_per_atom": -0.219, "structure_is_from": "the Materials Project"}], "energy_above_that_mixture_meV_per_atom": 24}, "notes_on_the_results": {"notes": ["No lower state came from starting with parallel spins."]}, "run_times": {"relaxation_and_ground_state": ["The learned potential PET-MAD, first guess at the structure, which DFT may not use (12 atoms): 13 s on 4 vCPUs (AMD EPYC).", "r²SCAN single point, 4 runs (12 atoms): from 13 s (144 k-points, light settings) to 21 s (144 k-points, spin-polarised, light settings) on 4 vCPUs (Intel Xeon), summing to 75 s.", "r²SCAN single point (12 atoms, 480 k-points): 15 s on 16 vCPUs (Intel Xeon).", "r²SCAN relaxation, 2 runs (12 atoms): 26 s (189 k-points, 11 steps) and 26 s (480 k-points, 10 steps) on 16 vCPUs.", "r²SCAN single point with band energies (12 atoms, 288 k-points, bands at 193 k-points): 21 s on 16 vCPUs (Intel Xeon).", "r²SCAN single point with density of states (12 atoms, 128 k-points, 1,024-point k-mesh for the density of states): 8 s on 16 vCPUs (AMD EPYC).", "r²SCAN+SOC single point with density of states (12 atoms, 128 k-points, 1,024-point k-mesh for the density of states): 69 s on 16 vCPUs (Intel Xeon).", "Together these used 50 vCPU-minutes."]}}